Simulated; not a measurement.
{"formula": "KFeP2O7", "space_group": "P2_1/c", "property": "magnetic ordering temperature, exchange couplings and magnons", "method": {"name": "r²SCAN+U (U = 2.5 eV on Fe) fit to collinear orders' energies, with a classical Monte Carlo", "program": "The DFT code and UppASD 6.0.2", "known_error": "On oxides and fluorides with a U it was mostly too low, and came within a quarter of the measured ordering temperature for 7 of 9 in our first test but only 1 of 11 in a second, where it gave 0.1 to 2 times the measured one, and it was far too high for a ferromagnetic iodide."}, "notes": ["These values belong to the calculated collinear order, which may well not be the real one, and another order would have others.", "The couplings are from the energies of collinear orders, with the relaxed crystal held. 14 runs were made, in cells of up to 88 atoms. The k-meshes have 12 to 20 points.", "The Curie–Weiss temperature is much rougher than an ordering temperature, and can have the wrong sign where couplings compete.", "A coupling's neighbours are the number of such pairs that an atom of its first site has, on average.", "With the same couplings, quantum spins S would have mean-field and Curie–Weiss temperatures (S + 1)/S times as large as these classical ones.", "With a U the couplings and magnons may still be too strong. Classical spins order too low, which can hide that in the temperature.", "The remaining notes are on the crystal's structure and ground state.", "In our tests on oxides, the gap in r²SCAN with a U missed measured ones by 0.5 eV on average, and was about as often too wide as too narrow.", "r²SCAN+U can choose the wrong magnetic order, or give one to a crystal that really has none."], "caution": "Some of these results are doubtful; see the notes after them.", "structure": {"cell": {"a": 7.361, "b": 10.065, "c": 8.238, "beta": 106.59}, "sites": [["K", "4e", 0.1758, 0.1776, 0.0539], ["Fe", "4e", 0.2355, 0.5993, 0.2607], ["P", "4e", 0.1333, 0.5967, 0.8304], ["P", "4e", 0.4426, 0.6381, 0.6918], ["O", "4e", 0.0025, 0.0065, 0.2218], ["O", "4e", 0.0798, 0.7341, 0.7538], ["O", "4e", 0.1428, 0.5911, 0.0141], ["O", "4e", 0.3206, 0.6074, 0.5144], ["O", "4e", 0.3421, 0.562, 0.8164], ["O", "4e", 0.3588, 0.0808, 0.7677], ["O", "4e", 0.4533, 0.7155, 0.2416]], "relaxed_in": "r²SCAN+U (U = 2.5 eV on Fe)", "starting_structure": "a measured one from the Crystallography Open Database"}, "values": {"neel_temperature_K": null, "mean_field_temperature_K": null, "curie_weiss_temperature_K": -56, "model_keeps_the_order": null, "magnon_bandwidth_meV": null, "mean_spins_with_what_they_induce_μB": {"Fe": 5.0}, "chief_couplings": [{"pair": "Fe–Fe", "distance_Å": 5.09, "neighbours": 1, "spins": "parallel", "J_meV": -1.27}, {"pair": "Fe–Fe", "distance_Å": 5.09, "neighbours": 1, "spins": "parallel", "J_meV": -0.53}, {"pair": "Fe–Fe", "distance_Å": 5.12, "neighbours": 2, "spins": "opposed", "J_meV": -1.08}, {"pair": "Fe–Fe", "distance_Å": 6.09, "neighbours": 2, "spins": "opposed", "J_meV": -1.25}, {"pair": "Fe–Fe", "distance_Å": 6.4, "neighbours": 2, "spins": "opposed", "J_meV": -4.02}]}, "ground_state": {"method": "r²SCAN+U", "program": "dft", "energy_above_hull_meV_per_atom": 0, "magnetic_order": "antiferromagnetic"}, "notes_on_the_results": {"notes": ["They are fitted to E = −Σ J e·e over pairs of unit vectors, so a positive J favours parallel spins. There are 7 couplings, out to 6.9 Å, which take in those of longer bonds. Of the couplings, 2 are too small to tell from none, and taken as none. The fit misses the energies by 0.06 meV per spin, where those energies span 13 meV per spin.", "All of one atom's couplings add up to: Fe +10.9 meV. In such a sum each counts as positive where it favours this order. In the model, parallel spins lie 13 meV per spin above this order, with the structure held.", "Cooled in UppASD, the model ends in a spiral or canted state, 0.07 meV per spin below this order. That gain is 1.3% of the cooled state's energy. In that state the Fe–Fe pairs at 5.09 Å that are parallel in this order have a mean cosine of +0.36, and the Fe–Fe pairs at 5.12 Å that are opposed in this order have a mean cosine of −0.62. The gain is under twice what the fit misses its own energies by, so it doesn't show which state is really lower.", "In a classical Monte Carlo (UppASD) the cooled state orders at 20 K, against 43 K in mean field. Since that state isn't the collinear order that was calculated, neither of its temperatures is given as a value."]}, "run_times": {"this_property": ["r²SCAN+U single point, 14 runs (spin-polarised): from 19 s (44 atoms, 20 k-points) to 38 s (88 atoms, 12 k-points) on 16 vCPUs (AMD EPYC), summing to 6.5 min.", "UppASD, classical Heisenberg Monte Carlo temperature scan with the model's ground state (4 spins and 16 couplings per cell, supercells of some thousands of spins): 28 s on 16 vCPUs (AMD EPYC).", "Together these used 1.9 vCPU-hours."]}}